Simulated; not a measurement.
{"material": "amorphous SiO₂/largely crystalline HfO₂ with an oxide layer of 75% Be and 25% Ga", "family": "dipole layers between amorphous silica and largely crystalline hafnia", "design": {"dopant": "Ga", "codopant": "Be", "share": 75}, "added_cations_1e14_per_cm2": {"Be": 5.44, "Ga": 1.81}, "method": "Learned potentials made this structure. NEP89 quenched the two films, and PET-MAD relaxed them, and then, with every mass set to 25 u, melted the middle of the stack at 5000 K, held it at 3200 K for 4.5 ps, cooled it to 1400 K in 9 ps and then to 100 K, and relaxed it. r²SCAN at 500 eV (PAW, Γ point, dipole correction) then relaxed it for up to 12 steps, towards 0.12 eV/Å. Atoms tagged 0 stayed where the potentials put them, and those tagged 2 moved as one body. The undoped stacks' and crystalline oxides' values were calculated beforehand in the DFT code, with the same PAW files. A threshold shift is the vacuum step of a blank, which is the same stack with a layer of HfO₂, less this stack's.", "check_against_measurements": "This method missed its check: for six elements, differences between mean shifts were 0.32 V off, where 0.25 was allowed and predicting no change gives 0.44. That supports a large change's direction, and not its size. The other quantities are unchecked. No measured shift was compared for Be. No measured shift was compared for Ga.", "limits": "There is no silicon channel, gate metal or fixed charge, and the layer was put at the interface by hand. The potentials have no explicit long-range electrostatics. PET-MAD's energies favour large dipoles more than r²SCAN's do, so it probably exaggerates differences between layers. The slab's free faces can set its gap. The melt's height is fixed by an assumed volume for each oxide, which the added thickness mostly repeats.", "note": "This is one small glass. Its step scatters from glass to glass by 0.6 to 1.2 V, depending on the layer, so only the mean of many is a prediction. A state's shares are as the DFT code divides it among the atoms, and another division would give other shares.", "zero_of_the_shifts": "The blank only adds HfO₂ to HfO₂, which should shift nothing, yet its vacuum step lies 0.26 ± 0.05 V from that of the stack with no layer, for an unknown cause. So the zero of these shifts is unsure by about that much, and those from the blank were mostly more negative than the measured ones.", "threshold_shift_of_all_cells_V": {"mean": 0.144, "standard_error": 0.078, "cells": 127, "mean_from_the_stack_with_no_layer": 0.412}, "r2SCAN": {"vacuum_step_hafnia_less_silica_eV": -1.669, "slab_gap_eV": 4.269, "highest_filled_state_shares": {"O": 0.94, "Si": 0.01, "Hf": 0.03, "Be": 0.01, "Ga": 0.0}, "lowest_empty_state_shares": {"O": 0.39, "Si": 0.0, "Hf": 0.61, "Be": 0.0, "Ga": 0.0}, "threshold_shift_V": 0.719, "largest_force_left_eV_per_angstrom": 0.103, "dopants": {"Be": {"effective_coordination_number": 3.4, "oxygen_bond_angstrom": 1.6, "share_of_its_oxygens_on_Si": 0.21, "share_of_its_oxygens_on_Hf": 0.95}, "Ga": {"effective_coordination_number": 4.34, "oxygen_bond_angstrom": 1.887, "share_of_its_oxygens_on_Si": 0.0, "share_of_its_oxygens_on_Hf": 1.0}}, "Si_O_Si_bridges": 43, "oxygens_on_one_Si": 10, "O_O_bonds": 0}, "structure_from_the_learned_potentials": {"cell_angstrom": [10.5, 10.5, 28.0], "elements": "O O O O Si O O Si O O O Si O O Si O O Si O O O O O O O O O O Si O Si O Si O O Si O Si O O O O Si O Si O O Si O O Si Si Si O O Si O O O O O Si Si O Si Si O Si Si Si O O O O O O O O O O Hf Hf Hf Hf Hf O Hf O O Hf Hf O O O O O O O O Hf O O O Hf Hf O Hf O O Hf Hf O Hf O O Hf O O O O O O Hf O O Hf Hf Hf O O Hf Hf Hf O Hf O O O O O O O O O Be O O Be Ga Be O Be Be Be O O O Ga O O O", "tags": "01000010101100001000110010110110011101110110101010101000111111100011011021212121222121112212122222112212122111122221211112211211211122221111122111111111111111111", "positions_angstrom": [[1.927, 1.31, 7.75], [6.001, 6.775, 11.933], [3.949, 4.829, 5.979], [0.362, 1.265, 5.63], [1.901, 1.433, 6.118], [4.692, 8.739, 5.495], [7.015, 1.485, 14.281], [2.369, 4.428, 6.109], [10.112, 1.272, 12.096], [0.579, 6.617, 7.553], [0.14, 6.27, 12.41], [5.117, 5.473, 11.584], [9.398, 4.539, 7.33], [5.057, 4.369, 8.18], [8.849, 8.543, 6.175], [2.846, 0.21, 5.603], [0.542, 9.31, 12.134], [0.757, 1.27, 8.867], [10.086, 7.746, 5.454], [2.122, 8.178, 5.974], [7.879, 8.26, 12.647], [8.432, 6.016, 11.174], [7.41, 8.107, 5.542], [7.438, 3.297, 8.556], [5.937, 2.2, 10.022], [5.612, 6.641, 6.789], [3.659, 6.077, 11.149], [1.837, 7.916, 10.217], [5.364, 5.053, 6.749], [9.888, 3.86, 11.716], [2.293, 1.931, 13.819], [6.166, 9.104, 7.613], [8.04, 3.655, 7.078], [1.668, 2.778, 12.564], [0.041, 5.299, 9.689], [8.407, 8.908, 9.173], [9.86, 1.13, 8.062], [0.107, 0.067, 13.072], [1.59, 0.428, 13.721], [0.74, 2.46, 9.977], [2.357, 2.89, 5.556], [7.794, 10.461, 9.287], [0.217, 6.613, 14.037], [6.804, 4.389, 6.268], [0.379, 2.605, 11.572], [1.598, 4.3, 7.565], [4.513, 7.942, 9.586], [5.981, 8.136, 6.306], [6.858, 0.441, 11.688], [1.528, 5.65, 5.355], [6.546, 0.674, 10.138], [9.491, 1.085, 6.475], [6.047, 3.647, 9.289], [8.904, 10.156, 6.023], [3.611, 9.394, 7.801], [0.962, 7.053, 6.036], [5.107, 4.356, 12.743], [9.759, 8.692, 10.028], [7.302, 8.034, 9.99], [1.108, 10.448, 9.753], [5.989, 4.761, 10.42], [7.44, 7.27, 11.418], [3.387, 7.658, 10.733], [8.875, 8.168, 7.749], [4.966, 9.235, 8.692], [0.256, 5.11, 8.068], [3.504, 8.672, 11.971], [9.926, 5.406, 11.22], [3.306, 9.262, 6.202], [0.739, 9.075, 10.52], [5.195, 10.435, 9.679], [8.444, 2.309, 6.255], [2.621, 6.604, 22.583], [2.79, 5.348, 18.98], [2.617, 1.355, 22.586], [2.619, 2.712, 17.956], [6.119, 9.044, 22.642], [8.025, 5.322, 16.964], [4.366, 1.394, 20.632], [2.726, 7.812, 18.237], [9.62, 5.233, 21.112], [4.37, 2.648, 22.216], [0.87, 7.896, 22.214], [0.732, 1.296, 18.442], [7.868, 7.897, 22.213], [5.582, 3.746, 15.537], [4.515, 6.831, 18.561], [9.59, 5.929, 18.97], [7.868, 1.397, 20.631], [0.87, 2.646, 22.215], [9.712, 4.314, 16.452], [2.62, 9.045, 22.645], [9.45, 10.361, 14.188], [0.871, 4.118, 20.826], [0.865, 1.396, 20.63], [2.62, 3.796, 22.643], [9.618, 6.601, 22.584], [7.867, 6.646, 20.629], [2.088, 2.527, 15.3], [0.975, 6.593, 18.46], [6.118, 6.603, 22.584], [9.62, 3.792, 22.637], [5.366, 9.284, 16.863], [2.622, 10.483, 21.117], [5.497, 2.815, 13.874], [6.119, 1.354, 22.586], [6.119, 5.233, 21.113], [8.224, 0.628, 16.64], [6.33, 2.685, 18.329], [7.682, 6.676, 18.546], [5.699, 7.944, 15.338], [7.869, 9.37, 20.826], [6.119, 10.483, 21.116], [9.62, 9.041, 22.637], [6.12, 3.795, 22.64], [8.033, 1.568, 18.416], [4.367, 6.644, 20.627], [1.029, 4.886, 17.373], [8.014, 8.481, 17.59], [5.4, 6.452, 16.784], [8.812, 2.965, 15.469], [4.369, 4.118, 20.826], [4.369, 7.895, 22.214], [2.999, 9.549, 15.829], [4.221, 1.247, 16.634], [7.87, 2.648, 22.214], [9.333, 9.272, 16.209], [7.064, 10.128, 13.464], [4.369, 9.368, 20.827], [5.238, 9.634, 14.115], [3.045, 8.678, 13.891], [4.754, 1.631, 18.528], [9.621, 10.483, 21.114], [0.873, 9.369, 20.827], [2.62, 5.232, 21.114], [7.869, 4.119, 20.825], [2.444, 0.108, 18.842], [9.584, 0.285, 19.061], [6.038, 8.022, 19.003], [6.087, 5.468, 19.064], [1.546, 7.479, 14.236], [9.62, 1.351, 22.587], [0.868, 6.644, 20.629], [9.738, 2.732, 18.072], [8.15, 1.634, 15.389], [4.174, 7.223, 14.402], [7.555, 8.915, 15.063], [2.953, 2.179, 16.469], [1.947, 9.304, 17.345], [2.221, 4.213, 18.061], [0.543, 0.092, 16.862], [4.339, 10.238, 16.205], [8.1, 7.6, 14.179], [6.402, 9.227, 18.055], [10.474, 5.261, 14.885], [6.207, 0.187, 18.89], [0.336, 8.091, 17.264], [6.524, 5.214, 15.88], [9.572, 7.627, 14.681], [7.02, 6.495, 14.634], [3.888, 1.763, 13.617]]}, "structure_after_r2SCAN": {"cell_angstrom": [10.5, 10.5, 28.0], "elements": "O O O O Si O O Si O O O Si O O Si O O Si O O O O O O O O O O Si O Si O Si O O Si O Si O O O O Si O Si O O Si O O Si Si Si O O Si O O O O O Si Si O Si Si O Si Si Si O O O O O O O O O O Hf Hf Hf Hf Hf O Hf O O Hf Hf O O O O O O O O Hf O O O Hf Hf O Hf O O Hf Hf O Hf O O Hf O O O O O O Hf O O Hf Hf Hf O O Hf Hf Hf O Hf O O O O O O O O O Be O O Be Ga Be O Be Be Be O O O Ga O O O", "tags": "01000010101100001000110010110110011101110110101010101000111111100011011021212121222121112212122222112212122111122221211112211211211122221111122111111111111111111", "positions_angstrom": [[1.927, 1.31, 7.75], [6.149, 6.761, 11.96], [3.949, 4.829, 5.979], [0.362, 1.265, 5.63], [1.901, 1.433, 6.118], [4.692, 8.739, 5.495], [7.481, 1.404, 14.178], [2.369, 4.428, 6.109], [10.31, 1.265, 12.08], [0.579, 6.617, 7.553], [0.354, 6.274, 12.287], [5.241, 5.475, 11.594], [9.398, 4.539, 7.33], [5.057, 4.369, 8.18], [8.849, 8.543, 6.175], [2.846, 0.21, 5.603], [0.643, 9.272, 12.099], [0.757, 1.27, 8.867], [10.086, 7.746, 5.454], [2.122, 8.178, 5.974], [8.125, 8.237, 12.55], [8.547, 5.933, 11.207], [7.41, 8.107, 5.542], [7.438, 3.297, 8.556], [5.957, 2.221, 10.06], [5.612, 6.641, 6.789], [3.774, 6.097, 11.205], [1.94, 7.911, 10.209], [5.364, 5.053, 6.749], [10.062, 3.846, 11.772], [2.611, 1.874, 13.695], [6.166, 9.104, 7.613], [8.04, 3.655, 7.078], [1.901, 2.748, 12.498], [0.103, 5.261, 9.677], [8.452, 8.888, 9.187], [9.86, 1.13, 8.062], [0.364, 0.066, 13.018], [1.862, 0.391, 13.611], [0.814, 2.47, 9.956], [2.357, 2.89, 5.556], [7.809, 10.427, 9.375], [0.566, 6.55, 13.898], [6.804, 4.389, 6.268], [0.562, 2.606, 11.569], [1.598, 4.3, 7.565], [4.587, 7.896, 9.532], [5.981, 8.136, 6.306], [6.795, 0.471, 11.747], [1.528, 5.65, 5.355], [6.536, 0.673, 10.174], [9.491, 1.085, 6.475], [6.056, 3.659, 9.286], [8.904, 10.156, 6.023], [3.611, 9.394, 7.801], [0.962, 7.053, 6.036], [5.3, 4.276, 12.668], [9.827, 8.652, 10.003], [7.384, 7.95, 9.97], [1.124, 10.438, 9.731], [6.068, 4.828, 10.36], [7.583, 7.211, 11.397], [3.492, 7.652, 10.71], [8.875, 8.168, 7.749], [4.966, 9.235, 8.692], [0.256, 5.11, 8.068], [3.709, 8.733, 11.877], [10.053, 5.364, 11.209], [3.306, 9.262, 6.202], [0.81, 9.047, 10.485], [5.197, 10.44, 9.678], [8.444, 2.309, 6.255], [3.163, 6.355, 22.368], [3.332, 5.112, 18.766], [3.159, 1.106, 22.371], [3.2, 2.487, 17.778], [6.661, 8.795, 22.426], [8.544, 4.996, 16.734], [4.908, 1.145, 20.416], [3.225, 7.577, 18.056], [10.162, 4.984, 20.896], [4.911, 2.398, 22.001], [1.412, 7.647, 21.998], [1.226, 1.094, 18.242], [8.41, 7.648, 21.998], [6.055, 3.56, 15.259], [5.033, 6.622, 18.366], [10.119, 5.653, 18.749], [8.41, 1.148, 20.416], [1.411, 2.397, 21.999], [10.276, 4.033, 16.221], [3.162, 8.796, 22.43], [9.718, 10.399, 14.168], [1.413, 3.869, 20.61], [1.407, 1.146, 20.414], [3.161, 3.547, 22.428], [10.16, 6.352, 22.368], [8.408, 6.397, 20.414], [2.505, 2.413, 15.209], [1.493, 6.332, 18.244], [6.659, 6.354, 22.368], [10.161, 3.543, 22.422], [5.74, 8.99, 16.769], [3.163, 10.234, 20.902], [5.878, 2.645, 13.602], [6.661, 1.105, 22.371], [6.661, 4.984, 20.897], [8.726, 0.428, 16.479], [6.79, 2.412, 18.13], [8.204, 6.387, 18.333], [6.116, 7.702, 15.222], [8.411, 9.121, 20.61], [6.661, 10.234, 20.901], [10.162, 8.792, 22.422], [6.662, 3.546, 22.425], [8.521, 1.354, 18.232], [4.909, 6.395, 20.411], [1.58, 4.623, 17.154], [8.486, 8.222, 17.421], [5.909, 6.181, 16.593], [9.639, 2.611, 15.172], [4.911, 3.868, 20.611], [4.911, 7.646, 21.998], [3.411, 9.406, 15.693], [4.743, 1.037, 16.36], [8.411, 2.398, 21.999], [9.775, 9.093, 16.132], [7.333, 10.074, 13.448], [4.911, 9.119, 20.612], [5.529, 9.627, 14.243], [3.41, 8.573, 13.818], [5.231, 1.325, 18.282], [10.163, 10.234, 20.899], [1.415, 9.12, 20.612], [3.161, 4.983, 20.898], [8.41, 3.87, 20.609], [2.987, -0.103, 18.639], [10.103, 0.052, 18.855], [6.574, 7.752, 18.854], [6.618, 5.216, 18.848], [1.921, 7.374, 14.059], [10.161, 1.102, 22.371], [1.41, 6.395, 20.414], [10.238, 2.509, 17.901], [8.886, 1.298, 15.064], [4.575, 7.114, 14.233], [7.898, 8.784, 14.954], [3.484, 1.983, 16.274], [2.443, 9.096, 17.22], [2.791, 3.981, 17.839], [1.023, -0.124, 16.693], [4.876, 10.022, 15.84], [8.478, 7.553, 14.049], [6.854, 8.968, 17.908], [10.884, 5.197, 14.736], [6.739, -0.083, 18.692], [0.816, 7.88, 17.132], [7.05, 4.981, 15.648], [9.964, 7.602, 14.542], [7.498, 6.337, 14.46], [4.197, 1.681, 13.413]]}, "run_times": ["melt and quench of 2 cells with the learned potential PET-MAD, 64 runs (161 atoms): 1,880 to 5,848 s each on 4 vCPUs (AMD EPYC, Intel Xeon).", "r²SCAN relaxation, 127 runs (161 atoms): 128 to 845 s each on 16 vCPUs (AMD EPYC, Intel Xeon).", "HSE06 single point, 4 runs (161 atoms): 317 to 617 s each on 16 vCPUs (AMD EPYC)."]}